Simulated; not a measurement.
{"formula": "AcIn2PuTe4", "space_group": "P2/m", "property": "band gap", "method": {"name": "HSE06, without phonons or spin–orbit coupling", "program": "dft", "known_error": "We have no test on such magnets, and in our tests on four magnetic dioxides of actinides HSE06 missed the measured gap by 0.3 eV on average."}, "notes": ["Whether the gap is direct is judged in the zone of the magnetic cell, which is twice as large as the crystal's primitive cell and folds its bands.", "Spin–orbit coupling, which is left out, splits a partly filled f shell, and may change this gap markedly.", "The remaining notes are on the crystal's structure and ground state.", "A partly filled 5f shell has several states in r²SCAN, and a calculation can end in one that is up to 0.1 eV per atom above the lowest, with another gap and another ranking of the magnetic orders.", "r²SCAN+rVV10 can choose the wrong magnetic order, or give one to a crystal that really has none."], "caution": "The crystal's structure or ground state is in some doubt; see the notes after the results.", "structure": {"cell": {"a": 7.997, "b": 4.609, "c": 8.418, "beta": 108.46}, "sites": [["In", "1a", 0, 0, 0], ["In", "1e", 0.5, 0.5, 0], ["Ac", "1f", 0, 0.5, 0.5], ["Pu", "1g", 0.5, 0, 0.5], ["Te", "2m", 0.2583, 0, 0.7353], ["Te", "2n", 0.2699, 0.5, 0.2722]], "relaxed_in": "r²SCAN+rVV10", "starting_structure": "a calculated one from the Alexandria database"}, "values": {"band_gap_eV": 0.83, "gap_type": "indirect", "least_direct_gap_eV": 0.96, "band_gap_with_spin_orbit_eV": null}, "ground_state": {"method": "r²SCAN+rVV10", "program": "dft", "energy_above_hull_meV_per_atom": 89, "band_gap_eV": 0.25, "band_gap_with_spin_orbit_eV": 0.25, "magnetic_order": "antiferromagnetic"}, "notes_on_the_results": {"notes": ["HSE06 with spin–orbit coupling isn't set up here for magnets. The change that the coupling makes in r²SCAN+rVV10 would leave a gap of 0.84 eV, but what it does to this partly filled shell there needn't hold in HSE06.", "The remaining notes are on the crystal's structure and ground state.", "The ground state's moments on plutonium are the spins alone, without the orbital moments that spin–orbit coupling brings. The real moments on plutonium, and their order, may be quite different, or they may vanish."]}, "run_times": {"this_property": ["HSE06 single point with band energies, 3 runs (16 atoms, 9 k-points, spin-polarised): from 7.5 min (bands at 3 k-points) to 13 min (bands at 5 k-points) on 32 vCPUs (Intel Xeon), summing to 30 min.", "PBEsol+U single point, 2 runs (16 atoms, 6 k-points, spin-polarised): 37 to 56 s each on 4 vCPUs (Intel Xeon).", "PBEsol+U search for the lowest filling of the orbitals (16 atoms, 6 k-points, spin-polarised, light settings): 6.1 min on 4 vCPUs (Intel Xeon).", "Together these used 17 vCPU-hours."]}}